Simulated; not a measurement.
{"series": "Ga in place of P at the dislocations of AlP", "what_changes": "the dislocation", "about": "These values are gathered from the members' own records, and the series may have further members that aren't given here. A pair of members is compared in the methods that have both. The methods disagree on it if two put it in opposite orders, each by more than any stated margin, and it's otherwise too close to tell if one is within that margin. Signs are counted likewise. A percentage is null where the mean size is within the margin. Agreement between methods doesn't show that they're right.", "quantities": [{"quantity": "the binding energy at the best place found, with the Fermi level at mid-gap unless a note says otherwise, in eV (positive for attraction)", "methods_and_checks": ["Plane-wave PAW DFT, on periodic arrays of dislocations 1 to 4 nm apart. r²SCAN relaxed the structures, and the other methods are single points. This kind of calculation missed its small check against measurements. In Si, r²SCAN binds neutral O 44% and neutral B 90% more strongly than measured, and neutral Au 53% more weakly, though measurements average over sites. A weaker check of sites, mostly against images of nitride alloys, passed with 9 of 10: in eight cases in GaN, AlN and diamond (four from one experiment) r²SCAN puts the solute on the observed side of the core, as its size alone would, and in GaN it picks the dislocation that gathers more Al, but not the one that gathers more Mg. Binding energies in other hosts, and the charge levels, are unchecked."], "members": [{"member": "30° Shockley partial (Al core)", "note": "Its Fermi level is 55% of the way up the gap. In HSE06 the clean cell would itself take up charge at that Fermi level, so the neutral line isn't the true reference there.", "r²SCAN": 1.65, "HSE06": 1.68, "dielectric-dependent r²SCAN hybrid": 1.67}, {"member": "30° Shockley partial (P core)", "note": "In r²SCAN the clean cell would itself take up charge at that Fermi level, so the neutral line isn't the true reference there.", "r²SCAN": 1.77, "HSE06": 1.82, "dielectric-dependent r²SCAN hybrid": 1.78}], "agreement": {"margin": 0.03, "all methods": {"on_each_member's_sign": {"agree": 2, "disagree": 0}, "on_each_pair's_order": {"agree": 1, "disagree": 0}}, "HSE06 against r²SCAN": {"on_each_member's_sign": {"agree": 2, "disagree": 0}, "on_each_pair's_order": {"agree": 1, "disagree": 0}, "mean_difference": 0.04, "mean_absolute_difference_as_percent_of_the_mean_size": 2.3, "mean_absolute_difference_in_changes_between_members_as_percent_of_their_mean_size": 16.7}, "dielectric-dependent r²SCAN hybrid against r²SCAN": {"on_each_member's_sign": {"agree": 2, "disagree": 0}, "on_each_pair's_order": {"agree": 1, "disagree": 0}, "mean_difference": 0.015, "mean_absolute_difference_as_percent_of_the_mean_size": 0.9, "mean_absolute_difference_in_changes_between_members_as_percent_of_their_mean_size": 8.3}}}]}